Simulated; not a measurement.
{"formula": "La2Pt6As", "space_group": "C2/m", "property": "optical response and colour of a metal", "method": {"name": "r²SCAN", "program": "dft", "known_error": "In our tests on 21 metals, its reflectance near 633 nm missed the measured one by 4 percentage points in the median, but by 19 to 28 in copper, TiN and AuAl₂, and in an earlier test by 38 in VN."}, "notes": ["The spectrum is that of independent particles, without local fields or spin–orbit coupling. The free electrons' damping isn't calculated, but taken as 0.1 eV. The transitions between bands are smeared by 0.1 eV, and their lifetimes, which would smooth peaks and dips, are left out.", "A reflectance is a flat surface's at normal incidence, and the colour is that of its mirror reflection in daylight. They and ε are means over polarisations. The film is free-standing and has that mean ε, and the sunlight is AM1.5G. The sphere is far smaller than the wavelength, and a value for a range is a mean over photon energy.", "r²SCAN misplaces the f levels of La, so the transitions from or to them are unreliable.", "The lowest plasmon is taken as the first energy at which ε₁ rises through zero with an ε₂ under 2, or under 5 if that zero is sharp. The strongest peak of energy loss can lie far higher. Over 8 eV ε₁ often grazes zero, so the plasmon can be many eV wide, and another zero could have counted. Its energy hasn't been tested against measurement."], "values": {"unscreened_plasma_energy_of_free_electrons_eV": 3.35, "least_unscreened_plasma_energy_over_polarisations_eV": 3.02, "polarisation_of_plasmon_and_onset": "in the direction in which the crystal conducts best", "lowest_plasmon_eV": 12.4, "interband_onset_eV": null, "reflectance_percent": {"450 nm": 47, "550 nm": 51, "633 nm": 55, "650 nm": 55}, "permittivity_at_633_nm": {"ε1": -0.88, "ε2": 20}, "interband_ε2": {"0.5 eV": 56, "0.75 eV": 48, "1 eV": 42, "1.25 eV": 34, "1.5 eV": 26, "2 eV": 19, "3 eV": 13, "5 eV": 9.9}, "plasmonic_quality_−ε1/ε2_at_633_nm": 0.04, "colour_CIELAB": {"L*": 77, "a*": 1, "b*": 5, "C*": 5}, "sunlight_absorbed_by_an_opaque_piece_percent": 43, "daylight_through_a_10_nm_film_percent": 26, "width_of_hyperbolic_range_eV": 0.0, "absorption_of_a_small_sphere_in_water_um2_per_um3": {"400 to 700 nm": 16, "700 to 1350 nm": 4.8}, "mean_interband_ε2_from_800_to_2500_nm": 41}, "structure": {"cell": {"a": 9.9, "b": 5.684, "c": 6.325, "beta": 103.93}, "sites": [["La", "4i", 0.3622, 0, 0.1545], ["Pt", "4i", 0.119, 0, 0.6911], ["Pt", "8j", 0.1407, 0.2531, 0.3145], ["As", "2a", 0, 0, 0]], "relaxed_in": "r²SCAN", "starting_structure": "a calculated one from the Alexandria database"}, "ground_state": {"method": "r²SCAN", "program": "dft", "energy_above_hull_meV_per_atom": 92, "magnetic_order": "none"}, "notes_on_the_results": {"notes": ["The free electrons' plasma energy is 3.35 eV (3.9 at 28° from a, 3.1 at 14° from c and 3.0 along b). The plasmon is given for light polarised in the direction in which the crystal conducts best. That polarisation's ε₁ first rises through zero at 2.35 eV, but with an ε₂ of 16 that is too damped to count as a plasmon. The lowest zero that is sharp, or has little loss, is the plasmon at 12.40 eV.", "For light polarised in the direction in which the crystal conducts best, the ε₂ of the transitions between bands is already over 1 at 0.3 eV, the lowest energy that is looked at, so no onset is given. A clear window, in which it stays under 1 just above the plasmon, is looked for only where the plasmon lies under 5 eV.", "At 633 nm, by axis, ε is −4.0 + 19i at 7° from a, 0.38 + 19i nearly perpendicular to the ab plane and 0.97 + 23i along b. Depending on the polarisation, the reflectance runs from 53 to 57%, a contrast of 4 points.", "The absorption of a small sphere of it in water has no strong, clear peak between 0.5 and 5 eV, but rises to 47 μm² per μm³ by 5 eV. The sphere's plasmon needs ε₁ near −3.5 and a small ε₂.", "From 0.47 eV to 2.36 eV, ε₁ is negative for one polarisation and positive for another, and that is the widest of several such stretches. But to count as hyperbolic it has to be larger in size than ε₂ in both, and no such range is 0.05 eV wide. Within that stretch it comes nearest at 1.15 eV, where ε is −13 + 39i perpendicular to the ab plane and 11 + 34i along b."]}, "run_times": {"this_property": ["r²SCAN single point with independent-particle optics (9 atoms, 384 k-points, 179 bands, k·p interpolation between the k-points): 7.5 min on 4 vCPUs (Intel Xeon)."]}}